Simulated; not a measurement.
{"formula": "NaAlP2S6", "space_group": "Fdd2", "property": "phonon spectrum", "method": {"name": "harmonic phonons by finite displacements in r²SCAN", "program": "The DFT code for the forces and phonopy 4.13 for the dynamical matrices, with our own scripts for the force constants, their interpolation and the sums", "known_error": "In our tests of r²SCAN on insulators without moments, the highest optical frequency at Γ, without any longitudinal shift, was typically 1.3% from the measured one (91 crystals) and the entropy at 298 K 1.2% (62), with nine in ten within about 6 and 4%, but one soft polar mode was 30% too low. Those tests had phonopy's usual interpolation, and not this one, which hasn't been tested against measurement. It's least sure for the softest sound waves, which it can make too stiff or too soft, and so for the displacements, above all in layers, chains or molecules."}, "notes": ["The force constants are from frozen waves at 5 distinct wavevectors, on a superlattice that is at least 13 Å across.", "The LO–TO splitting is from Born charges and ε∞ found by perturbation theory with r²SCAN.", "The sums over the modes are given whether or not the crystal survives to each temperature, and leave out anharmonicity and thermal expansion.", "An instability between the calculated wavevectors could be missed, as could a weak one to a uniform strain.", "The Debye temperature is that of a Debye spectrum with the same mean frequency, and can lie far from the usual one, which rests on the sound waves.", "Wavevectors q are in the reciprocal axes of the conventional cell.", "The remaining notes are on the crystal's structure and ground state.", "The gap in r²SCAN is typically 20 to 30% too narrow, by our tests."], "values": {"has_imaginary_modes": false, "highest_frequency_cm-1": 620, "optical_frequencies_at_gamma_cm-1": [61, 75, 81, 98, 107, 113, 114, 118, 124, 129, 136, 142, 143, 152, 158, 166, 167, 170, 174, 174, 180, 202, 206, 206, 209, 217, 217, 224, 226, 253, 253, 256, 262, 282, 285, 287, 291, 297, 304, 319, 344, 344, 359, 392, 394, 454, 461, 546, 558, 575, 589, 593, 594, 599, 609, 612, 620], "frequencies_at_zone_boundary_cm-1": {"q = (0, 0, 1)": [29, 29, 57, 57, 88, 88, 90, 90, 120, 120, 120, 120, 130, 130, 136, 136, 159, 159, 164, 164, 174, 174, 178, 178, 194, 194, 207, 207, 222, 222, 229, 229, 255, 255, 259, 259, 284, 284, 294, 294, 299, 299, 349, 349, 355, 355, 394, 394, 457, 457, 556, 556, 584, 584, 596, 596, 611, 611, 618, 618], "q = (1/2, 1/2, 1/2)": [39, 41, 67, 75, 80, 82, 96, 106, 112, 113, 122, 124, 127, 130, 139, 145, 150, 153, 161, 166, 170, 176, 177, 180, 186, 197, 206, 213, 215, 223, 232, 236, 245, 255, 259, 266, 271, 284, 290, 296, 303, 315, 324, 336, 357, 361, 392, 394, 457, 461, 549, 555, 582, 588, 596, 597, 602, 608, 615, 620], "q = (1, 0, 0)": [48, 48, 77, 77, 80, 80, 104, 104, 117, 117, 121, 121, 127, 127, 137, 137, 154, 154, 162, 162, 172, 172, 177, 177, 195, 195, 202, 202, 221, 221, 230, 230, 246, 246, 266, 266, 278, 278, 288, 288, 313, 313, 336, 336, 359, 359, 394, 394, 459, 459, 553, 553, 580, 580, 602, 602, 607, 607, 618, 618], "q = (0, 1, 0)": [51, 51, 82, 82, 92, 92, 104, 104, 113, 113, 117, 117, 124, 124, 143, 143, 146, 146, 151, 151, 168, 168, 182, 182, 202, 202, 205, 205, 212, 212, 244, 244, 255, 255, 262, 262, 270, 270, 293, 293, 315, 315, 328, 328, 356, 356, 394, 394, 458, 458, 553, 553, 586, 586, 599, 599, 606, 606, 618, 618]}, "dispersion_cm-1": {"(ζ, 0, 0)": {"ζ = 0": [0, 0, 0, 61, 75, 81, 98, 107, 113, 114, 118, 124, 129, 136, 143, 144, 157, 158, 166, 169, 170, 174, 175, 180, 202, 205, 206, 211, 217, 219, 224, 226, 253, 253, 256, 262, 282, 287, 291, 293, 304, 304, 319, 344, 359, 360, 392, 394, 459, 461, 546, 558, 575, 590, 593, 594, 599, 609, 617, 620], "ζ = 1/2*": [39, 40, 54, 77, 78, 94, 96, 106, 111, 111, 117, 118, 127, 134, 141, 144, 148, 153, 161, 167, 176, 177, 180, 182, 190, 196, 209, 210, 217, 221, 230, 232, 239, 252, 263, 267, 275, 278, 291, 297, 307, 309, 327, 337, 356, 361, 393, 393, 458, 461, 548, 556, 579, 584, 596, 599, 602, 610, 615, 618], "ζ = 1": [48, 48, 77, 77, 80, 80, 104, 104, 117, 117, 121, 121, 127, 127, 137, 137, 154, 154, 162, 162, 172, 172, 177, 177, 195, 195, 202, 202, 221, 221, 230, 230, 246, 246, 266, 266, 278, 278, 288, 288, 313, 313, 336, 336, 359, 359, 394, 394, 459, 459, 553, 553, 580, 580, 602, 602, 607, 607, 618, 618]}, "(0, ζ, 0)": {"ζ = 0": [0, 0, 0, 62, 75, 81, 98, 108, 113, 114, 118, 124, 129, 136, 143, 143, 152, 158, 167, 168, 170, 174, 175, 180, 205, 206, 209, 209, 217, 217, 224, 233, 253, 255, 256, 262, 285, 287, 291, 297, 304, 319, 321, 344, 344, 360, 392, 394, 454, 462, 546, 558, 588, 589, 593, 594, 599, 612, 615, 620], "ζ = 1/2*": [34, 47, 58, 81, 82, 88, 90, 106, 110, 110, 114, 122, 127, 133, 140, 140, 150, 153, 158, 164, 174, 175, 180, 186, 199, 201, 203, 206, 210, 222, 239, 239, 251, 255, 257, 260, 274, 282, 294, 301, 307, 318, 322, 336, 348, 360, 393, 394, 455, 461, 548, 556, 587, 588, 596, 598, 600, 611, 615, 619], "ζ = 1": [51, 51, 82, 82, 92, 92, 104, 104, 113, 113, 117, 117, 124, 124, 143, 143, 146, 146, 151, 151, 168, 168, 182, 182, 202, 202, 205, 205, 212, 212, 244, 244, 255, 255, 262, 262, 270, 270, 293, 293, 315, 315, 328, 328, 356, 356, 394, 394, 458, 458, 553, 553, 586, 586, 599, 599, 606, 606, 618, 618]}, "(0, 0, ζ)": {"ζ = 0": [0, 0, 0, 61, 75, 81, 98, 107, 114, 116, 118, 124, 130, 136, 143, 143, 152, 159, 166, 167, 170, 174, 175, 180, 202, 205, 208, 209, 217, 217, 226, 226, 253, 256, 259, 262, 282, 285, 287, 297, 303, 304, 344, 344, 353, 359, 394, 394, 454, 461, 554, 558, 575, 589, 594, 599, 609, 612, 615, 620], "ζ = 1/2*": [16, 23, 49, 59, 66, 87, 88, 113, 117, 118, 121, 123, 128, 129, 138, 144, 156, 159, 163, 167, 172, 174, 175, 179, 198, 202, 205, 208, 219, 224, 225, 227, 255, 255, 258, 262, 282, 285, 289, 296, 300, 303, 346, 348, 352, 359, 394, 394, 455, 460, 555, 557, 578, 588, 595, 598, 609, 612, 616, 619], "ζ = 1": [29, 29, 57, 57, 88, 88, 90, 90, 120, 120, 120, 120, 130, 130, 136, 136, 159, 159, 164, 164, 174, 174, 178, 178, 194, 194, 207, 207, 222, 222, 229, 229, 255, 255, 259, 259, 284, 284, 294, 294, 299, 299, 349, 349, 355, 355, 394, 394, 457, 457, 556, 556, 584, 584, 596, 596, 611, 611, 618, 618]}}, "density_of_states": {"bin_width_cm-1": 40, "percent_of_modes": [1, 6, 11, 12, 12, 10, 9, 8, 6, 4, 0, 3, 0, 3, 7, 7]}, "mean_frequency_cm-1": 274, "mean_frequency_by_element_cm-1": {"Na": 142, "Al": 270, "P": 416, "S": 249}, "debye_temperature_of_the_mean_frequency_K": 525, "widest_gap_cm-1": 84, "branch_groups": [{"branches": 46, "range_cm-1": [0, 361], "kinetic_energy_percent": {"S": 64, "Na": 13, "Al": 13, "P": 10}}, {"branches": 2, "range_cm-1": [392, 394], "kinetic_energy_percent": {"S": 82, "P": 18}}, {"branches": 2, "range_cm-1": [454, 462], "kinetic_energy_percent": {"S": 73, "P": 24}}, {"branches": 2, "range_cm-1": [546, 558], "kinetic_energy_percent": {"P": 71, "S": 29}}, {"branches": 8, "range_cm-1": [575, 620], "kinetic_energy_percent": {"P": 62, "S": 36}}], "zero_point_energy_meV_per_atom": 50.9, "vibrational_free_energy_meV_per_atom": {"50 K": 51, "100 K": 48, "200 K": 35, "298 K": 13, "600 K": -94, "1000 K": -293}, "vibrational_entropy_J_per_K_mol_atoms": {"50 K": 2.3, "100 K": 7.6, "200 K": 17.7, "298 K": 25.5, "600 K": 41.3, "1000 K": 53.7}, "isochoric_heat_capacity_J_per_K_mol_atoms": {"50 K": 4.6, "100 K": 11.0, "200 K": 18.0, "298 K": 21.0, "600 K": 23.8, "1000 K": 24.5}, "isochoric_specific_heat_at_298_K_J_per_g_K": 0.69, "mean_on_site_force_constant_N_per_m": {"Na": 30, "Al": 132, "P": 391, "S": 160}, "rms_displacement_along_one_axis_at_298_K_Å": {"Na": 0.163, "Al": 0.111, "P": 0.106, "S": 0.122}, "rms_displacement_along_one_axis_at_0_K_Å": {"Na": 0.077, "Al": 0.055, "P": 0.048, "S": 0.057}, "rms_displacement_by_axis_at_298_K_Å": {"Na": {"a": 0.167, "b": 0.164, "c": 0.157}, "Al": {"a": 0.125, "b": 0.109, "c": 0.098}, "P": {"a": 0.118, "b": 0.104, "c": 0.095}, "S": {"a": 0.132, "b": 0.12, "c": 0.114}}}, "structure": {"cell": {"a": 8.198, "b": 11.026, "c": 20.862}, "sites": [["Na", "8a", 0, 0, 0], ["Al", "8a", 0, 0, 0.3361], ["P", "16b", 0.1102, 0.4409, 0.6758], ["S", "16b", 0.0038, 0.2786, 0.8487], ["S", "16b", 0.03, 0.2392, 0.5099], ["S", "16b", 0.034, 0.267, 0.668]], "relaxed_in": "r²SCAN", "starting_structure": "a calculated one from the Materials Project"}, "ground_state": {"method": "r²SCAN", "program": "dft", "energy_above_hull_meV_per_atom": 0, "magnetic_order": "none"}, "notes_on_the_results": {"notes": ["For the interpolation, each force constant, apart from the dipoles' part, which is summed by Ewald's method, is shared among its pair's periodic images, with weights that fall as the seventh power of their distance, and the shares are then adjusted to meet Born and Huang's conditions of rotational invariance and zero stress. That leaves the modes at the superlattice's own wavevectors as they were calculated.", "The optical frequencies at Γ are without the shift of the longitudinal modes, which takes none above the highest.", "The zone's boundary is listed only where a wave doubles the cell. The softest mode there has 67% of its kinetic energy on S and 19% on P. S moves furthest.", "The dispersion's lines are in the reciprocal axes of the conventional cell, and run from Γ up to the wave that doubles the primitive cell. A point with * is interpolated, which is least sure for the lowest branches, and can make a real mode imaginary, or an imaginary one real. At ζ = 0 the longitudinal modes have their shift for that direction."]}, "run_times": {"this_property": ["r²SCAN single point (20 atoms, 4×4×4 k-mesh): 34 s on 4 vCPUs (AMD EPYC).", "r²SCAN single point, 138 runs: from 9 s (20 atoms, 4×4×4 k-mesh) to 39 s (40 atoms, 32 k-points) on 16 vCPUs (AMD EPYC), summing to 52 min.", "r²SCAN DFPT permittivity and Born charges with their ground state (20 atoms, 24 k-points, further k-points of its own for the field's response): 28 s on 4 vCPUs (AMD EPYC 9R45).", "phonopy, phonon spectrum and thermal properties from given force constants (20 atoms): 11 s on 4 vCPUs (Intel Xeon).", "phonopy, phonon spectrum and thermal properties from given force constants (20 atoms): 39 s on 1 vCPU (Intel Xeon).", "phonopy, phonon density of states from given force constants (20 atoms): 12 s on 1 vCPU (Intel Xeon).", "phonopy, phonon dispersion from given force constants (20 atoms): 1 s on 1 vCPU (Intel Xeon).", "Together these used 14 vCPU-hours."]}}